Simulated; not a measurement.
{"formula": "CH4N3Rb", "space_group": "Pnma", "property": "band gap", "method": {"name": "HSE06, without phonons or spin–orbit coupling, but for the values that name the coupling", "program": "dft"}, "structure": {"cell": {"a": 6.871, "b": 6.976, "c": 7.408}, "sites": [["Rb", "4c", 0.0261, 0.25, 0.074], ["C", "4c", 0.1424, 0.25, 0.6275], ["N", "4c", 0.0198, 0.25, 0.48], ["N", "8d", 0.1969, 0.0765, 0.6861], ["H", "8d", 0.0476, 0.6262, 0.56], ["H", "8d", 0.2031, 0.593, 0.2866]], "relaxed_in": "r²SCAN+rVV10", "starting_structure": "a measured one from the Crystallography Open Database"}, "values": {"band_gap_eV": 5.41, "gap_type": "direct", "valence_top_at": "Γ", "conduction_bottom_at": "Γ", "least_direct_gap_eV": 5.41, "band_gap_with_spin_orbit_eV": 5.41}, "ground_state": {"method": "r²SCAN+rVV10", "program": "dft", "energy_above_hull_meV_per_atom": 0, "band_gap_eV": 4.56, "magnetic_order": "none"}, "notes_on_the_results": {"notes": ["Spin–orbit coupling doesn't change the gap in r²SCAN on this structure, and so is taken not to change HSE06's."], "on_the_method": {"known_error": "In our tests on crystals other than halides to which it gave 4 to 6 eV, HSE06 missed 14 measured band gaps by 0.4 eV on average, nearly always too narrow, and 28 edges of absorption by as much, either way."}}, "run_times": {"this_property": ["HSE06 single point with band energies (36 atoms, 3×3×3 k-mesh, bands at 6 k-points): 24 s on 16 vCPUs (AMD EPYC).", "r²SCAN single point (36 atoms, 36 k-points): 13 s on 4 vCPUs (AMD EPYC).", "r²SCAN single point (36 atoms, 120 k-points): 9 s on 16 vCPUs (AMD EPYC).", "r²SCAN single point with band energies, 3 runs (36 atoms, 36 k-points): from 6 s (bands at 10 k-points) to 12 s (bands at 67 k-points) on 16 vCPUs (AMD EPYC), summing to 26 s.", "r²SCAN+SOC single point with band energies (36 atoms, 36 k-points, with a search for the band edges over many further k-points): 18 s on 16 vCPUs (AMD EPYC).", "Together these used 21 vCPU-minutes.", "Of these, the runs added for a study of the band edges with spin–orbit coupling (methods run: r²SCAN, r²SCAN+SOC) used 15 vCPU-minutes.", "A calculation may also rest on runs that weren't added for it."]}}